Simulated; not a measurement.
{"formula": "Y3RhAu2In3", "space_group": "P-62m", "property": "orbital make-up of the electronic states", "method": {"name": "r²SCAN, with Löwdin's projections of the states", "program": "our DFT code", "known_error": "In our tests on 61 crystals, our DFT code and VASP agreed within 0.05 eV on a centre and 1 point on a share nine times in ten, but another choice of orbitals often changes a share by 10 to 60% of itself, and typically moves a centre by 0.1 eV, or by 0.3 for an early metal's d and 0.7 for a metal's p."}, "notes": ["Our DFT code projects the states on free atoms' orbitals, made orthogonal by Löwdin's method, and our own script averages over energy, so counts and shares are approximate.", "A shell's centre is the mean energy of the middle 80% of its filled states, over all its element's atoms, and its marks are the means around their 10% and 90% points. Its count includes its share of the bonds, so a formally empty shell has one too.", "Energies are from the Fermi level, and states are counted down to −12 eV, or −17 for Y 4d, In 5s and In 5p. A shell may have gaps between its marks, so its centre is a mean and needn't be a level. Weight in a distant band can pull a mark far out, and the centre too.", "Densities of states are of both spins, and are converged to about 5%, except beside narrow peaks and in dips. Those at the Fermi level are averaged over about 0.1 eV, so beside a steep edge they take in its tail.", "The rest of the states lies in shells that aren't named, such as most elements' outer s, or in no orbital, as between the atoms. Most metals' empty p shells aren't projected on, so their neighbours' counts and shares take in part of that weight.", "The d shell of Y is wide enough to take in part of the neighbours' states, so its weight in the filled states and at the Fermi level can be too high.", "These states are calculated without spin–orbit coupling, which would split Au 5d and In 5p."], "structure": {"cell": {"a": 7.698, "c": 3.895}, "sites": [["Y", "3f", 0.4018, 0, 0], ["Rh", "1a", 0, 0, 0], ["Au", "2d", "1/3", "2/3", 0.5], ["In", "3g", 0.7478, 0, 0.5]], "relaxed_in": "r²SCAN", "starting_structure": "a calculated one from the Open Quantum Materials Database"}, "values": {"filled_shells": {"Y 4d": {"electrons_per_atom": 2.1, "centre_eV": -2.38, "lower_mark_eV": -6.0, "upper_mark_eV": -0.2}, "Rh 4d": {"electrons_per_atom": 8.5, "centre_eV": -2.12, "lower_mark_eV": -3.4, "upper_mark_eV": -0.9}, "Au 5d": {"electrons_per_atom": 9.5, "centre_eV": -5.15, "lower_mark_eV": -5.7, "upper_mark_eV": -4.4}, "In 5s": {"electrons_per_atom": 1.1, "centre_eV": -5.88, "lower_mark_eV": -7.8, "upper_mark_eV": -2.3}, "In 5p": {"electrons_per_atom": 2.3, "centre_eV": -2.5, "lower_mark_eV": -5.9, "upper_mark_eV": -0.3}}, "states_at_the_fermi_level_per_eV_per_atom": 0.54, "mean_states_per_eV_per_atom_in_ranges_from_the_fermi_level": {"−1.5 to 0 eV": 0.61, "−0.3 to 0 eV": 0.77, "0 to 0.3 eV": 0.5, "0 to 1.5 eV": 0.42}, "shares_at_the_fermi_level_percent": {"Y 4d": 43, "In 5p": 30, "Rh 4d": 10, "Au 5d": 2, "In 5s": 2, "the rest": 13}, "states_at_the_fermi_level_per_eV_per_atom_of_its_element": {"Y 4d": 0.7, "Rh 4d": 0.5, "Au 5d": 0.059, "In 5s": 0.026, "In 5p": 0.49}}, "ground_state": {"method": "r²SCAN", "program": "our DFT code", "energy_above_hull_meV_per_atom": 0, "magnetic_order": "none"}, "notes_on_the_results": {"notes": ["Within 1.5 eV of the Fermi level the density of states, per eV and atom and averaged over about 0.1 eV, is highest (0.92) at −0.25 eV. It stays above half of that from −1.33 to +0.28 eV. Within 1.5 eV of the Fermi level it is lowest (0.28) at +0.75 eV."]}, "run_times": {"this_property": ["Our DFT code, r²SCAN single point with density of states (9 atoms, 324 k-points, 1,700-point k-mesh for the density of states): 25 s on 16 vCPUs (AMD EPYC)."]}}